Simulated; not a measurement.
{"formula": "Ag2MnFe2(PO4)3", "space_group": "C2/c", "property": "Bader charges", "method": {"name": "r²SCAN+U (U = 1.7 eV on Mn and 2.5 eV on Fe), with Bader's analysis of the density", "program": "our DFT code", "known_error": "In our tests on over 100 crystals, our DFT code's and VASP's mean charges of an element differed by 0.01 e in the median, and by about 0.3 e at most, in perchlorates, where our DFT code's match a calculation with all the electrons."}, "notes": ["A Bader charge is not an oxidation state: in a salt it's usually smaller, and in an alloy it also counts how the atoms share the space.", "Our own script averages the atoms' charges, and gives any maximum of the density on a bond between two like atoms of a non-metal or metalloid to those atoms.", "The remaining notes are on the crystal's structure and ground state.", "In our tests on oxides, the gap in r²SCAN with a U missed measured ones by 0.5 eV on average, and was about as often too wide as too narrow.", "r²SCAN+U can choose the wrong magnetic order, or give one to a crystal that really has none."], "structure": {"cell": {"a": 12.056, "b": 12.627, "c": 6.536, "beta": 114.04}, "sites": [["Ag", "4a", 0, 0, 0], ["Ag", "4e", 0, 0.4923, 0.25], ["Mn", "4e", 0, 0.7668, 0.25], ["Fe", "8f", 0.2211, 0.3369, 0.6242], ["P", "4e", 0, 0.2141, 0.25], ["P", "8f", 0.2363, 0.3916, 0.1184], ["O", "8f", 0.0442, 0.2841, 0.4631], ["O", "8f", 0.102, 0.1412, 0.2504], ["O", "8f", 0.1289, 0.1026, 0.8334], ["O", "8f", 0.1643, 0.3361, 0.8903], ["O", "8f", 0.1784, 0.4978, 0.6061], ["O", "8f", 0.2222, 0.3259, 0.3071]], "relaxed_in": "r²SCAN+U (U = 1.7 eV on Mn and 2.5 eV on Fe)", "starting_structure": "a calculated one from the Materials Project"}, "values": {"mean_charges_e": {"Ag": 0.73, "Mn": 1.61, "Fe": 1.81, "P": 3.87, "O": -1.53}, "mean_basin_volumes_Å3": {"Ag": 17.9, "Mn": 10.2, "Fe": 8.5, "P": 2.7, "O": 13.0}}, "ground_state": {"method": "r²SCAN+U", "program": "our DFT code", "energy_above_hull_meV_per_atom": 4, "magnetic_order": "antiferromagnetic"}, "run_times": {"this_property": ["Our DFT code, r²SCAN+U single point with Bader charges (80 atoms, 48 k-points, spin-polarised): 9.9 min on 16 vCPUs (AMD EPYC)."]}}